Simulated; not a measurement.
{"formula": "C10H13Cl3N4Ni", "space_group": "Cc", "property": "effective masses", "method": {"name": "r²SCAN+rVV10 without spin–orbit coupling or phonons, as the bare bands' conductivity masses, averaged over each edge's carriers at 300 K", "program": "The DFT code and BoltzTraP2 26.3.1"}, "notes": ["A carrier's mass is the harmonic mean over directions.", "The distance to the next band is the least at one k-point, among the states within 0.1 eV of the edge.", "A density-of-states mass is that of one band with both spins which would hold as many carriers.", "The moments are held in their order, which a real crystal may have lost at 300 K. Another order, even of nearly the same energy, can halve or double a heavy mass.", "Values are capped at 50 mₑ. A heavier mass is only rough, and the interpolation's noise can make it far too light.", "Coordinates of k are in the reciprocal axes of the conventional cell.", "The remaining notes are on the crystal's structure and ground state.", "Without a U, the gap in r²SCAN+rVV10 of a compound with moments on an open d shell can be several times too narrow.", "r²SCAN+rVV10 can choose the wrong magnetic order, or give one to a crystal that really has none."], "caution": "Some of these results are doubtful; see the notes after them.", "structure": {"cell": {"a": 12.698, "b": 8.04, "c": 13.63, "beta": 105.13}, "sites": [["Ni", "4a", -0.0009, 0.1767, -0.0067], ["C", "4a", 0.006, 0.4557, 0.1204], ["C", "4a", 0.026, 0.442, 0.7039], ["C", "4a", 0.0496, 0.2171, 0.2196], ["C", "4a", 0.0606, 0.4851, 0.3001], ["C", "4a", 0.0718, 0.3156, 0.3083], ["C", "4a", 0.2407, 0.2189, 0.5939], ["C", "4a", 0.2483, 0.3881, 0.5862], ["C", "4a", 0.2692, 0.1403, 0.6893], ["C", "4a", 0.2845, 0.4847, 0.6747], ["C", "4a", 0.3049, 0.2361, 0.774], ["N", "4a", 0.0182, 0.2884, 0.1264], ["N", "4a", 0.058, 0.0504, 0.2267], ["N", "4a", 0.2949, 0.351, 0.1737], ["N", "4a", 0.3112, 0.4035, 0.7653], ["H", "4a", 0.0145, 0.3092, 0.6936], ["H", "4a", 0.0421, 0.0198, 0.6629], ["H", "4a", 0.0778, 0.4378, 0.8675], ["H", "4a", 0.0931, 0.0027, 0.7945], ["H", "4a", 0.0957, 0.2537, 0.3813], ["H", "4a", 0.2143, 0.1436, 0.5262], ["H", "4a", 0.2297, 0.4511, 0.5135], ["H", "4a", 0.2645, 0.007, 0.6966], ["H", "4a", 0.2714, 0.2902, 0.1063], ["H", "4a", 0.3179, 0.2857, 0.2398], ["H", "4a", 0.3299, 0.1882, 0.8507], ["H", "4a", 0.3402, 0.469, 0.8309], ["H", "4a", 0.4785, -0.006, 0.5441], ["Cl", "4a", 0.1647, 0.1614, 0.9633], ["Cl", "4a", 0.3537, 0.1911, 0.3941], ["Cl", "4a", 0.4532, 0.4073, -0.0002]], "relaxed_in": "r²SCAN+rVV10", "starting_structure": "a measured one from the Crystallography Open Database"}, "values": {"electron_mass_mₑ": 31, "electron_masses_by_direction_mₑ": {"along b": 20, "along a": 22, "normal to the ab plane": "over 50"}, "electron_density_of_states_mass_mₑ": 11, "effective_density_of_conduction_states_at_300_K_per_cm3": 8.6e+20, "conduction_bottom_at": "zone-boundary point k = (0.5, 0.5, 0)", "distance_to_the_next_conduction_band_of_its_spin_eV": 0.0, "distance_to_the_conduction_bottom_of_the_other_spin_eV": 1.5, "hole_mass_mₑ": 4.0, "hole_masses_by_direction_mₑ": {"along b": 2.0, "along a": 3.9, "normal to the ab plane": "over 50"}, "hole_density_of_states_mass_mₑ": 4.5, "effective_density_of_valence_states_at_300_K_per_cm3": 2.4e+20, "valence_top_at": "zone-boundary point k = (0.5, 0.5, 0)", "distance_to_the_next_valence_band_of_its_spin_eV": 0.0, "distance_to_the_valence_top_of_the_other_spin_eV": 0.05}, "ground_state": {"method": "r²SCAN+rVV10", "program": "dft", "energy_above_hull_meV_per_atom": 180, "magnetic_order": "ferromagnetic", "kind_of_order_is_decided_in_this_method": false}, "notes_on_the_results": {"notes": ["Electrons, whose edge lies at the zone-boundary point k = (0.5, 0.5, 0): 19.7 mₑ along b, 21.6 along a and 3200 normal to the ab plane, with a harmonic mean of 30.8. Their density-of-states mass, that of one band with both spins which would hold as many carriers as all their valleys do, is 10.6 mₑ. At the edge's own wavevector, the next band of its spin lies 0.06 eV higher. Among the states within 0.1 eV of the edge, that vertical distance falls to zero. The other spin's edge lies about 1.50 eV higher.", "Holes, whose edge lies at the zone-boundary point k = (0.5, 0.5, 0): 2.03 mₑ along b, 3.92 along a and 1000 normal to the ab plane, with a harmonic mean of 4.00. Their density-of-states mass, that of one band with both spins which would hold as many carriers as all their valleys do, is 4.54 mₑ. At the edge's own wavevector, the next band of its spin lies 0.16 eV lower. Among the states within 0.1 eV of the edge, that vertical distance falls to zero. The other spin's edge lies about 0.05 eV lower.", "HSE06 puts the conduction bottom at zone-boundary point k = (0.5, 0.5, −0.5), so the electrons' masses may differ from these.", "HSE06 puts the valence top at zone-boundary point k = (0.5, 0.5, −0.5), so the holes' masses may differ from these.", "The gap of these bands, 1.58 eV, is well under HSE06's, 3.10, but HSE06 can overstate the gaps of such compounds, so either may be the nearer.", "The remaining notes are on the crystal's structure and ground state.", "The magnetic order is undecided, since the lowest states are too close to rank with confidence. The spins lie 7.4 Å or more apart and hardly couple, so they would be paramagnetic at all but the lowest temperatures."], "on_the_method": {"known_error": "We have no test on magnets or on crystals of molecules or on bands as narrow as its electrons' and holes', whose masses depend strongly on the functional, and whose real carriers often hop as small polarons."}}, "run_times": {"this_property": ["r²SCAN+rVV10 single point with band energies, 6 runs (62 atoms, 64 k-points, spin-polarised): from 1.7 min (bands at 1 k-point) to 16 min (bands at 320 k-points) on 16 vCPUs (Intel Xeon), summing to 41 min.", "BoltzTraP2, band interpolation and Boltzmann transport (62 atoms, 11 bands, 437 irreducible k-points): 4 s on 4 vCPUs (Intel Xeon).", "Together these used 11 vCPU-hours."]}}